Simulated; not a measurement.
{"formula": "Ca2BiH", "space_group": "P4/nmm", "property": "refractive index and optical absorption", "method": {"name": "r²SCAN by independent particles, moved to HSE06's gap, without excitons, local fields, phonons or spin–orbit coupling", "program": "dft", "known_error": "In our tests on 54 crystals with direct gaps over 1.2 eV, it missed the refractive index measured below the gap by 3% on average, while Abbe numbers were about a quarter too high, and absorption near the edge was often only half the measured."}, "notes": ["If p, d or f levels of Bi form a band edge, spin–orbit coupling mixes them, which can brighten a weak or forbidden transition, though not one that parity forbids, and can shrink the spread between polarisations.", "The onsets share the error of HSE06's gap. In our tests on 56 compounds of Tl, Pb or Bi, HSE06 without spin–orbit coupling missed the measured gap by 0.5 eV on average, and was usually too wide.", "The remaining notes are on the crystal's structure and ground state.", "Without spin–orbit coupling, the gap in r²SCAN of a compound of Pb, Bi or Po can be far wider than the real one, as it is in PbTe and Bi₂Te₃.", "With spin–orbit coupling a gap in r²SCAN is usually too narrow, so it needn't be nearer the real one than the gap without."], "caution": "Some of these results are doubtful; see the notes after them.", "structure": {"origin_choice": 2, "cell": {"a": 4.656, "c": 8.762}, "sites": [["Ca", "2a", 0.75, 0.25, 0], ["Ca", "2c", 0.25, 0.25, 0.3477], ["Bi", "2c", 0.25, 0.25, 0.7204], ["H", "2c", 0.25, 0.25, 0.0848]], "relaxed_in": "r²SCAN", "starting_structure": "a calculated one, made by putting other elements into a structure from the Materials Project or the Crystallography Open Database and relaxing it with the learned potential PET-OMat"}, "values": {"refractive_index_at_long_wavelengths": 2.99, "electronic_permittivity": 8.95, "refractive_index_at_589_nm": 3.71, "refractive_index_at_589_nm_by_polarisation": {"across c": 3.78, "along c": 3.59}, "birefringence_at_long_wavelengths": 0.031, "birefringence_at_589_nm": 0.195, "abbe_number": null, "onset_of_direct_absorption_at_1_per_μm_eV": 1.95, "onset_above_band_gap_eV": 1.1, "onset_of_direct_absorption_at_10_per_μm_eV": 2.46, "direct_absorption_at_589_nm_per_μm": 5.0, "efficiency_of_an_ideal_solar_cell_0.5_μm_thick_by_direct_absorption_percent": 8.3}, "ground_state": {"method": "r²SCAN", "program": "dft", "energy_above_hull_meV_per_atom": 0, "magnetic_order": "none"}, "notes_on_the_results": {"notes": ["Every transition is moved up by 0.23 eV, which makes the least direct gap 1.78 eV, as in HSE06. The band gap in HSE06 is 0.85 eV, and without phonons nothing is absorbed between the two.", "The transition across r²SCAN's least direct gap, at Z, is forbidden or nearly so: its Kane energy 2|p|²/m is under 0.01 eV. The first transition at that point whose mean Kane energy is 1 eV or more lies 0.72 eV higher.", "Some polarisation reaches 1 per μm at 1.91 eV, and at 2.22 eV all of them do, a spread of 0.31 eV. By axis, it is first reached at 1.91 eV across c and 2.22 eV along c.", "Up to 9 eV, the mean ε₂, smoothed by 0.1 eV, has a peak of 19 at 3.4 eV.", "Light of 589 nm lies above the direct gap, so the index there is the real part of a complex one, which we haven't tested and which can change fast with the wavelength. The mean index rises by 0.7215 from 656 to 486 nm, for an Abbe number of 3.8, which doesn't count, since the crystal absorbs at or near those wavelengths.", "Sunlight (AM1.5G) offers 52.4 mA/cm² above the band gap of 0.85 eV, of which a film 500 nm thick on a mirror, with no reflection at its front, absorbs 17.1 by direct transitions. With only the radiative loss of a perfect absorber with that gap, a film's efficiency would be 8.3%. With so indirect a gap a real film also absorbs with a phonon's help, as silicon does, and could be far more efficient.", "Spin–orbit coupling, which is left out, narrows the least direct gap by 0.39 eV, and may move the onsets by as much. The absorption at 589 nm could then be much stronger. A solar cell's efficiency could be far from this one."]}, "run_times": {"this_property": ["HSE06 single point (8 atoms, 72 k-points): 9 s on 16 vCPUs (Intel Xeon).", "r²SCAN single point with independent-particle optics (8 atoms, 192 k-points, 48-point k-mesh for the optics, 92 bands, k·p interpolation between the k-points): 35 s on 4 vCPUs (AMD EPYC).", "r²SCAN single point with independent-particle optics (8 atoms, 192 k-points, 1 k-point for the optics, 35 empty bands): 11 s on 4 vCPUs (AMD EPYC).", "Together these used 5.5 vCPU-minutes."]}}